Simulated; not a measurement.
{"formula": "Cs3Ho2Br9", "space_group": "R-3c", "property": "band gap under pressure", "method": {"name": "r²SCAN+rVV10, from cells of slightly less and more volume with the shape and atoms relaxed, at 0 K", "program": "our DFT code", "known_error": "In our tests of r²SCAN on nine mostly stiff crystals without moments, the gap's dE/d ln V was on average 1.0 eV from the measured one and its dE/dP 7 meV per GPa, though a soft crystal's error per GPa can be many times that; none of those tests used our PAW files with 4f in the core."}, "notes": ["With 4f held in the core, the band edges are those of the other electrons, and the real crystal may have a 4f level between them.", "The remaining notes are on the crystal's structure and ground state.", "Ho is calculated as trivalent, with its 4f electrons held in the core, so their moment and levels are left out. Its PAW file is pslibrary's, regenerated with an added f projector that was set by agreement with VASP.", "The gap in r²SCAN+rVV10 is usually too narrow, but the 4f levels that are left out, above all Pr's and Tb's, can really lie inside a wide gap, and make the real one narrower still."], "structure": {"cell": {"a": 13.473, "c": 19.093}, "sites": [["Cs", "18e", 0.3381, 0, 0.25], ["Ho", "12c", 0, 0, 0.1496], ["Br", "18e", 0.8411, 0, 0.25], ["Br", "36f", 0.0061, 0.1794, 0.4154]], "relaxed_in": "r²SCAN+rVV10", "starting_structure": "a measured one from the Crystallography Open Database"}, "values": {"gap_slope_with_pressure_meV_per_GPa": -116, "gap_slope_with_log_volume_eV": 1.9, "least_direct_gap_slope_with_log_volume_eV": 1.9, "hydrostatic_bulk_modulus_GPa": 16.3}, "ground_state": {"method": "r²SCAN+rVV10", "program": "our DFT code", "energy_above_hull_meV_per_atom": 0, "band_gap_eV": 4.49, "magnetic_order_without_4f_moments": "none"}, "notes_on_the_results": {"notes": ["With 2% less and more volume (steps of 0.02 in ln V), and the shape and atoms relaxed, the pressure changes by +0.35 and −0.30 GPa, which is a bulk modulus of 16.3 GPa. Each 1% of volume changes a by 0.30% and c by 0.40%.", "The r²SCAN+rVV10 gap changes by −40 meV when squeezed and by +36 meV when stretched, so dE/d ln V is 1.90 eV and dE/dP is −116.3 meV per GPa.", "The gap stays direct, so the least direct gap has nearly the same slope."]}, "run_times": {"this_property": ["Our DFT code, r²SCAN+rVV10 relaxation in a fixed cell, 5 runs (28 atoms, 50 k-points): from 16 s (1 step) to 43 s (4 steps) on 16 vCPUs (AMD EPYC), summing to 2.5 min.", "Our DFT code, r²SCAN+rVV10 single point with band energies, 3 runs (28 atoms, 3×3×3 k-mesh, bands at 22 k-points): 21 to 22 s each on 16 vCPUs (AMD EPYC), summing to 64 s.", "Together these used 57 vCPU-minutes."]}}